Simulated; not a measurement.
{"film": "amorphous In–Ga–Zn oxide (In:Ga:Zn = 1:2:1)", "defect": "one added H", "method": "Plane-wave PAW DFT in VASP 6.6.1, with the potentials In_d, Ga_d_GW, Zn, O and H, at 450 eV, in a periodic amorphous cell of about 72 metal atoms, made self-consistent at the one k-point (¼, ¼, ¼). Each run begins with a rough one in PBEsol, which in a charged cell gives a BRMIX warning, as it starts from neutral atoms. Every run is a single point at a structure that r²SCAN relaxed in our DFT code, in a cell that a learned potential had quenched. A defect's structure is a minimum from a search about one site. It needn't be the lowest there, nor its charge the stable one. The cell has one defect for about 100 O, and a uniform background cancels any charge. Its O are matched to the perfect film's by the least movement, which also names any vacant site, and a distance from the defect is from the nearest of that site and its H. r²SCAN and LAK are meta-GGAs, and HSE06 is a screened hybrid. A shift is a core electron's binding energy, as XPS sees it, less its element's mean in the perfect cell. An initial-state shift has no hole, and is that of the depth of r²SCAN's 1s level, for the metals too. A shift with the hole comes from the cost in total energy of taking an electron from one atom's O 1s, In 3d, Ga 2p or Zn 2p shell and out of the cell, while the valence electrons relax, without spin, and the atoms and the other core electrons are held. That cost less the 1s level's depth is set against its mean over eight O, or two atoms of that metal, drawn at random from the perfect cell, and the difference is added to the initial-state shift. A defect's cell is aligned with the perfect one on the levels of the half of the atoms that lie furthest from the defect. The atoms described are any hydroxyl's O, the nearest metal to any H on metal and, where electrons are trapped, the nearby metal or pair of metals whose spheres gain most s electrons in r²SCAN. Beside an H, those must also match the metals that hold the electrons in our DFT code. If that leaves no O or no metal, the most changed one is added, which is that within 4 Å whose 1s level the defect moves most, up or down. In, Ga and Zn count as bonded to O within 2.65, 2.35 and 2.5 Å, and to H within 2.45, 2.2 and 2.25, and H to O within 1.3.", "film's_making": "The film is modelled by 8 cubic, periodic and stoichiometric cells of 171 atoms, with no surface and no hydrogen of their own. A learned potential cooled each from a melt, at 10 K/ps from 1,900 to 700 K, at no pressure. r²SCAN relaxed the cells to zero pressure, though a cube keeps a shear stress of about 1 GPa, and aged them: it put a vacancy (neutral, and +2) or a proton at each O, or a hydride beside each metal atom, relaxed, undid that and relaxed again, and kept any form that was over 0.04 eV lower with no O–O or metal–metal bond. A wider search can still find lower ones. A sputtered or ALD film isn't made so, and its structure may differ.", "known_errors": "An initial-state shift can have the wrong sign beside a defect: in our first 450 or so defects, r²SCAN's hole added 0.4 to 1.0 eV at a hydroxyl, and took 0.3 to 1.0 eV from a metal with trapped electrons, 0.2 ± 0.1 from a hydride's metal and 0.1 ± 0.2 from an O beside a vacancy. Beside a charged defect that was alone, with no free carriers, the shifts would be roughly 0.2 eV higher for each positive charge and lower for each negative one, which can be 100% of them, and that isn't added. The few drawn atoms leave the zero of the shifts with a hole unsure by about 0.04 eV, or 8% of a shift of 0.5 eV. In five defects' cells, a cutoff of 600 eV or four k-points moved r²SCAN's shifts by at most 0.01 eV, or 2% of their mean size. Between gases, such shifts were within about 5% of those of PySCF with all electrons, though each metal had only two or three gases. No larger cell was tried, and no second code has repeated a film.", "lab_check": "Against hydroxyls' measured O 1s shifts in eight crystalline hydroxides and oxyhydroxides, r²SCAN's were 14% (0.16 eV) off on average, mostly too small, which passes our bar of 25%. LAK's and HSE06's were 12% off. In amorphous InGaZnO₄, ZnGa₂O₄ and ZnAl₂O₄, seven separations of O 1s from a metal's line, less the same in that metal's own oxide, were 92% (0.23 eV) off in r²SCAN, which misses that bar, though the sources themselves scatter by 0.1 to 0.3 eV. The shifts of metal–metal bonds in GaSe and InSe had the right sign and were 33% too small, but are too few for a test. No shift at a vacancy or a hydride was checked.", "series": "XPS shifts: added H atoms in amorphous In–Ga–Zn oxide (In:Ga:Zn = 1:2:1)", "cell": {"name": "cell 6, site 138", "atoms_with_no_defect": "In18 Ga36 Zn18 O99", "side_Å": 13.02, "film's_density_g/cm³": 5.66}, "charge": "−1", "hydrogen_is": "H on metal", "atoms_within_4_Å_of_the_defect_or_described_below,_by_their_numbers_in_this_cell,_xyz_in_Å": "H 171: 0.00 0.00 0.00; Ga 29: -0.92 -1.24 -0.40; In 8: 0.37 1.97 0.57; O 93: -1.65 -0.01 -1.88; O 100: -0.20 1.07 2.30; O 126: 0.08 -2.58 0.54; O 164: 2.56 -0.90 0.36; O 163: 1.94 1.92 -0.82; Zn 58: 1.47 -1.78 1.68; O 138: 1.01 -1.89 -2.13; O 148: -0.95 2.72 -0.95; O 109: -2.53 -1.60 0.55; Zn 56: -0.36 0.78 -3.33; Zn 65: 3.32 0.89 0.21; Ga 51: 2.65 -1.96 -1.12; Ga 27: 1.42 0.63 3.22; O 115: 2.45 1.77 1.92; O 129: -1.52 -2.67 -1.85; O 133: 0.67 -1.19 3.39; In 5: -2.64 1.98 -1.92; Ga 20: -3.40 -0.54 1.82; Ga 30: -2.13 -1.38 -3.06", "about_this_form": ["This form came from a search for H on metal, which usually isn't the lowest at this charge: in r²SCAN a hydroxyl beside a metal–metal bond is often lower.", "The film doesn't go back once this defect is undone, so its changes include a lasting rearrangement."], "atoms": [{"line": "O 1s of atom 129", "is": "the most changed O within 4 Å", "neighbours_(and_how_many_O_each_metal_has)": "Ga at 1.88 Å (4 O), Ga at 1.99 Å (4 O), Zn at 2.11 Å (4 O), Ga at 2.12 Å (4 O)", "from_the_defect_Å": 3.59, "in_the_perfect_film": "Ga at 1.83 Å (4 O), Ga at 1.92 Å (4 O), Zn at 2.03 Å (4 O)", "moved_from_there_Å": 0.29, "initial-state_shift_in_r²SCAN_eV": 0.71, "of_which_the_change_from_the_perfect_film_eV": 0.45, "shift_with_the_hole_eV": {"r²SCAN": 0.7, "LAK": 0.7, "HSE06": 0.73}}, {"line": "Ga 2p of atom 29", "is": "the nearest metal to an H on metal", "neighbours": "O at 1.90, 1.92, 2.06 and 2.12 Å; H at 1.60 Å; nearest metal Zn at 2.86 Å", "from_the_defect_Å": 1.6, "in_the_perfect_film": "O at 1.81, 1.87, 1.89 and 1.94 Å; nearest metal Zn at 2.98 Å", "moved_from_there_Å": 0.34, "initial-state_shift_in_r²SCAN_eV": 0.35, "of_which_the_change_from_the_perfect_film_eV": 0.21, "shift_with_the_hole_eV": {"r²SCAN": 0.08, "LAK": 0.14, "HSE06": 0.08}}], "other_atoms_within_4_Å": {"columns": "the atom (and its neighbours), its distance from the defect in Å, its initial-state shift in r²SCAN, and the change in that from the perfect film, in eV", "rows": ["In 8 (5 O and 1 H, was 5 O) 2.08 0.13 0.19", "O 93 (InGa2Zn) 2.51 0.37 -0.43", "O 100 (In2Ga, was InGaZn) 2.54 -0.87 -0.34", "O 126 (Ga2Zn) 2.64 -0.15 -0.11", "O 164 (GaZn2) 2.74 -0.40 0.06", "O 163 (InGaZn) 2.85 -0.26 -0.11", "Zn 58 (4 O, was 5 O) 2.86 -0.20 0.11", "O 138 (InGa2) 3.02 0.11 0.13", "O 148 (In2Ga) 3.03 0.46 -0.03", "O 109 (Ga2Zn) 3.04 0.05 -0.08", "Zn 56 (4 O) 3.44 0.28 -0.05", "Zn 65 (4 O) 3.44 -0.22 -0.22", "Ga 51 (4 O) 3.48 -0.17 0.13", "Ga 27 (5 O, was 4 O) 3.58 -0.24 -0.40", "O 115 (InGa2Zn) 3.58 0.04 -0.35", "O 133 (GaZn3) 3.65 -0.37 -0.34", "In 5 (5 O) 3.82 0.39 -0.20", "Ga 20 (4 O) 3.89 -0.17 -0.09", "Ga 30 (4 O) 3.98 0.71 0.09"]}, "initial-state_shifts_in_r²SCAN_of_the_cell's_99_O": {"mean_change_from_the_perfect_film_of_the_11_within_4_Å_eV": -0.1, "greatest_eV": {"here": 1.16, "at_the_same_sites_in_the_perfect_film": 1.08}, "number_over_+0.8_eV": {"here": 3, "at_the_same_sites_in_the_perfect_film": 3}}, "rough_addition_to_the_shifts_beside_the_defect_if_it_were_alone,_with_no_background_or_free_carriers,_as_a_point_charge_in_the_film's_calculated_static_permittivity_eV": -0.21, "mean_seconds_for_one_hole_on_16_vCPUs,_with_the_last_two_starting_from_r²SCAN's_orbitals": {"the start in PBEsol": 302, "r²SCAN": 497, "LAK": 533, "HSE06": 2863}, "run_times": ["r²SCAN ground state, with core levels and field gradients, in VASP, 2 runs (171 to 172 atoms): 602 to 1,251 s each on 16 vCPUs (AMD EPYC, Intel Xeon).", "single points with a core hole in r²SCAN, then LAK, then HSE06, in VASP, 2 runs (172 atoms): 3,877 to 4,517 s each on 16 vCPUs (AMD EPYC, Intel Xeon).", "LAK ground state, with core levels and field gradients, in VASP (172 atoms): 999 s on 16 vCPUs (AMD EPYC).", "HSE06 ground state, with core levels and field gradients, in VASP (172 atoms): 2,901 s on 16 vCPUs (Intel Xeon)."]}